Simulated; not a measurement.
{"formula": "WFe2P12", "space_group": "Pbcn", "property": "dilute substitutional solute", "of": {"solute": "Zr"}, "method": {"name": "r²SCAN supercell, relaxed in a fixed cell and corrected for its strain", "program": "dft", "known_error": "In pure non-magnetic metals, plain r²SCAN missed 22 measured heats of solution by 0.13 eV on average and up to 0.5, 32 changes of volume by 0.6 Å³ and up to 3.8, with transition metals' the worst, and 18 bindings with a vacancy by 0.07 eV and up to 0.2, and all three heats at saturation were 0.3 to 0.7 eV too high; no compound was checked."}, "notes": ["One atom of Zr took the place of one of W or Fe or P in a supercell of 120 atoms that repeats every 11.4 Å, and the atoms were relaxed in the fixed cell. Each of eight unlike sites was calculated.", "An element's sites are numbered in the order in which the structure lists them.", "The values leave out spin–orbit coupling."], "caution": "Some of these results are doubtful; see the notes after them.", "structure": {"cell": {"a": 13.729, "b": 5.677, "c": 11.093}, "sites": [["W", "4c", 0, 0.0999, 0.25], ["Fe", "8d", 0.1505, 0.396, 0.5416], ["P", "8d", 0.0081, 0.246, 0.6016], ["P", "8d", 0.0872, 0.4375, 0.3556], ["P", "8d", 0.0916, 0.2353, 0.0611], ["P", "8d", 0.1685, 0.017, 0.8046], ["P", "8d", 0.1894, 0.3812, 0.7293], ["P", "8d", 0.2024, 0.0312, 0.5003]], "relaxed_in": "r²SCAN", "starting_structure": "a calculated one from the Materials Project"}, "values": {"replaces": "W", "heat_of_solution_from_its_element_eV": -2.55, "chemical_potential_of_the_replaced_atom_for_that_heat_from_its_element_eV": -1.56, "heat_of_solution_at_saturation_eV": 0.7, "change_of_volume_Å3_per_solute_atom": 14.9}, "ground_state": {"method": "r²SCAN", "program": "dft", "energy_above_hull_meV_per_atom": 0, "magnetic_order": "none"}, "notes_on_the_results": {"notes": ["Its heat of solution on W is −2.55 eV, counted from ω-Zr (space group P6/mmm, lower in r²SCAN than its usual form), so dissolving it gives off heat. That is for the growth of the host that favours the solute most, with a chemical potential, counted from the element at 0 K, of −1.56 eV for W, in equilibrium with elemental P and solid FeP₄ from the Materials Project. The heat would be 0.60 eV on Fe, 0.90 eV on P1, 1.03 eV on P4, 1.05 eV on P2, 1.18 eV on P5, 1.32 eV on P3 and 1.71 eV on P6, in the growth that favours each. So those differences needn't be site preferences. The Zr prefers the site of W to that of Fe by 3.19 eV where the host is grown poorest in W, the site of W to that of Fe by 3.06 eV where it is poorest in Fe, and the site of W to that of P1 by 2.86 eV where it is poorest in P. At saturation the heat on W is 0.70 eV, with chemical potentials, counted from the elements at 0 K, of −3.25 eV for Zr and −1.56 eV for W, in equilibrium with elemental P, solid FeP₄ from the Materials Project and solid ZrP₂ from the Materials Project. The higher the heat at saturation, the less dissolves.", "With the Zr on W, relaxing moves the nearest atoms: 8 P by 0.11 Å outwards on average. The Zr stays on the site, and as nearest neighbours has 8 P at 2.62 to 2.67 Å. By the cell's stress and the host's bulk modulus, each atom of Zr would swell the crystal by 14.9 Å³, or 103% of a mean atom's volume. For the fixed cell's strain, 0.04 eV has been taken off its energy there. For a large misfit, larger cells changed the heats by up to 0.2 eV in our three tests, and may change them by more. The Zr has next to no moment.", "On Fe the Zr would change the volume by +21.1 Å³, ends 0.56 Å off the site, and has 6 P at 2.40 to 2.71 Å. On P1 it would change the volume by +8.9 Å³, and has 1 Fe at 2.36 Å, 3 P at 2.49 to 2.82 Å and 1 W at 2.85 Å. On P4 it would change the volume by +11.4 Å³, ends 0.52 Å off the site, and has 5 P at 2.40 to 2.69 Å and 1 W at 2.69 Å. On P2 it would change the volume by +10.4 Å³, and has 1 Fe at 2.35 Å, 3 P at 2.48 to 2.64 Å and 1 W at 2.77 Å.", "No site between the atoms was calculated. Each cell was relaxed again after the Zr had been pushed 0.3 Å off its place, so that no symmetry could hold it. That gained no more than 0.02 eV. A lower form may still have been missed. Zero-point motion and the entropy of vibrations are left out.", "Only the neutral solute was calculated. The host's bands only touch or overlap slightly, so the real crystal may have a gap, and a charged solute may then cost less.", "The remaining notes are on the crystal's structure and ground state.", "The ground state's bands, in r²SCAN, touch or overlap only slightly, and that functional can close a real gap."]}, "run_times": {"this_property": ["Choice of a supercell, 2 runs: 1 to 2 s each on 16 vCPUs (Intel Xeon).", "r²SCAN single point, 17 runs: from 29 s (60 atoms, 180 k-points) to 14 min (120 atoms, 90 k-points) on 16 vCPUs, summing to 88 min.", "r²SCAN single point, 2 runs (120 atoms, 90 k-points, spin-polarised): 8.6 to 12 min each on 32 vCPUs (Intel Xeon).", "r²SCAN relaxation in a fixed cell, 26 runs (120 atoms, 12 k-points): from 48 s (6 steps) to 7.9 min (9 steps) on 16 vCPUs, summing to 84 min.", "Together these used 57 vCPU-hours.", "Its runs, timed or not, include those on the perfect crystal, but not any shared ones behind its elements' energies and its competing phases."]}}